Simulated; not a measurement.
{"formula": "CaRhIn", "space_group": "Pnma", "property": "phonon-limited electrical resistivity", "method": {"name": "Harmonic phonons and their coupling to the electrons by linear response in r²SCAN, without spin–orbit coupling, and then the Boltzmann equation, whose result our own script scales to the converged plasma energy", "program": "dft", "known_error": "In our tests it gave 0.35 to 1.6 times the measured resistivities of 37 compounds, and typically 0.85 times."}, "notes": ["The mesh of phonons stands for a supercell 12 Å wide. The electrons' smearing of 0.4 eV, with which the phonons were calculated, can hide a weak charge-density wave. For the sums over the Fermi surface, the phonons and their coupling were interpolated onto a much denser mesh.", "The resistivity that is given without an axis is the inverse of the conductivity's mean over directions, the mean free path is a mean too, and the plasma energy a root mean square.", "The mean free path isn't scaled to the converged plasma energy, and its convergence with the mesh for the Fermi surface wasn't checked. With an eighth of the points on the mesh for the Fermi surface, the resistivity comes out within 1%, and the wire's differs by under 1%. The full mesh's density of states is within 3% of the converged one. The phonons' own mesh wasn't refined. At q = (0, 0, 0.5), q = (0, 0.5, 0.5), q = (0.5, 0, 0.5) and q = (0.5, 0.5, 0.5) in the reciprocal axes of the cell that is given, where a distortion would double the primitive cell, the phonons are merely interpolated, so an instability there could be missed.", "In our tests on 20 superconductors, λ in r²SCAN was typically 1.5 times the value inferred from experiment."], "structure": {"cell": {"a": 7.303, "b": 4.339, "c": 8.254}, "sites": [["Ca", "4c", 0.0246, 0.25, 0.1766], ["Rh", "4c", 0.2786, 0.25, 0.8772], ["In", "4c", 0.1507, 0.25, 0.5669]], "relaxed_in": "r²SCAN", "starting_structure": "a calculated one from the Materials Project"}, "values": {"resistivity_300K_microohm_cm": 19, "resistivity_by_axis_300K_microohm_cm": {"a": 22, "b": 15, "c": 19}, "resistivity_rise_300K_percent_per_K": 0.35, "resistivity_77K_microohm_cm": 3.6, "resistivity_of_8nm_wire_along_best_of_three_axes_300K_microohm_cm": 26, "current_weighted_mean_free_path_300K_nm": 9.1, "drude_lifetime_300K_fs": 14, "electronic_thermal_conductivity_by_wiedemann_franz_300K_W_per_m_K": 40, "plasma_energy_eV": 4.4, "plasma_energy_by_axis_eV": {"a": 4.0, "b": 4.8, "c": 4.2}, "root_mean_square_fermi_speed_1e6_m_per_s": 0.55, "states_of_both_spins_at_fermi_level_per_eV_per_atom": 0.52, "electron_phonon_coupling_lambda": 0.32, "transport_electron_phonon_coupling": 0.32, "phonon_energy_below_which_half_of_the_transport_coupling_lies_meV": 10, "phonon_energy_below_which_half_of_the_resistivity_at_77K_lies_meV": 9.2}, "ground_state": {"method": "r²SCAN", "program": "dft", "energy_above_hull_meV_per_atom": 0, "magnetic_order": "none"}, "notes_on_the_results": {"notes": ["In μΩ cm, the resistivity is 1207 times the transport coupling, λ_tr, over the square of the plasma energy in eV, times 0.98 for how fully 300 K excites the phonons, and times 0.95 for the rest: the current favours the states that scatter least, and the bands change within kT of the Fermi level. The rise with temperature and the value at 77 K are by Ziman's formula, which at 77 K lay 10 to 80% above the full Boltzmann equation in our tests.", "The wire is a square one along b, the best of three directions at right angles, whose walls scatter every electron diffusely. Wires in other directions may differ: in our two tests on cubic metals, they gave up to 7% more in NiAl, and about twice as much in ReO₃."]}, "run_times": {"this_property": ["r²SCAN single point (12 atoms, 32 k-points): 9 s on 4 vCPUs (AMD EPYC).", "r²SCAN single point (12 atoms, 360 k-points): 8 s on 16 vCPUs (AMD EPYC).", "r²SCAN relaxation (12 atoms, 160 k-points, 4 steps): 12 s on 16 vCPUs (AMD EPYC).", "r²SCAN DFPT electron–phonon coupling with its ground state, Boltzmann resistivity and Eliashberg equations (12 atoms, 216 k-points, 8-point q-mesh, 4,096-point fine k- and q-mesh): 70 min on 60 vCPUs (Intel Xeon).", "Together these used 70 vCPU-hours."]}}